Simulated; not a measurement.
{"formula": "AuZn2Sn", "space_group": "Cm", "property": "optical response and colour of a metal", "method": {"name": "r²SCAN", "program": "dft", "known_error": "In our tests on 21 metals, its reflectance near 633 nm missed the measured one by 4 percentage points in the median, but by 19 to 28 in copper, TiN and AuAl₂, and in an earlier test by 38 in VN."}, "notes": ["The spectrum is that of independent particles, without local fields or spin–orbit coupling. The free electrons' damping isn't calculated, but taken as 0.1 eV. The transitions between bands are smeared by 0.1 eV, and their lifetimes, which would smooth peaks and dips, are left out.", "A reflectance is a flat surface's at normal incidence, and the colour is that of its mirror reflection in daylight. They and ε are means over polarisations. The film is free-standing and has that mean ε, and the sunlight is AM1.5G. The sphere is far smaller than the wavelength, and a value for a range is a mean over photon energy.", "r²SCAN puts the filled d bands of Au too high, so any transitions from them begin too low, in a true metal by some tenths of an eV.", "The lowest plasmon is taken as the first energy at which ε₁ rises through zero with an ε₂ under 2, or under 5 if that zero is sharp. The strongest peak of energy loss can lie far higher. Over 8 eV ε₁ often grazes zero, so the plasmon can be many eV wide, and another zero could have counted. Its energy hasn't been tested against measurement.", "The remaining notes are on the crystal's structure and ground state.", "r²SCAN puts grey tin, the reference for Sn, about 0.1 eV per atom too far below white tin, the metal (against the real difference in Mehl et al., arXiv:2010.07168). So a metal's formation energy can be about 0.1 eV too high for each Sn atom, as our fit to measured intermetallics also finds, with a wide scatter. That changes its energy above the hull only where elemental Sn is a competing phase."], "values": {"unscreened_plasma_energy_of_free_electrons_eV": 7.22, "least_unscreened_plasma_energy_over_polarisations_eV": 6.64, "polarisation_of_plasmon_and_onset": "in the direction in which the crystal conducts best", "lowest_plasmon_eV": 11.83, "interband_onset_eV": null, "reflectance_percent": {"450 nm": 70, "550 nm": 72, "633 nm": 74, "650 nm": 74}, "permittivity_at_633_nm": {"ε1": -20, "ε2": 25}, "interband_ε2": {"0.5 eV": 53, "0.75 eV": 65, "1 eV": 51, "1.25 eV": 44, "1.5 eV": 31, "2 eV": 23, "3 eV": 12, "5 eV": 3.4}, "plasmonic_quality_−ε1/ε2_at_633_nm": 0.8, "colour_CIELAB": {"L*": 88, "a*": 0, "b*": 2, "C*": 2}, "sunlight_absorbed_by_an_opaque_piece_percent": 24, "daylight_through_a_10_nm_film_percent": 18, "width_of_hyperbolic_range_eV": 0.0, "absorption_of_a_small_sphere_in_water_um2_per_um3": {"400 to 700 nm": 11, "700 to 1350 nm": 2.7}, "mean_interband_ε2_from_800_to_2500_nm": 51}, "structure": {"cell": {"a": 7.433, "b": 4.489, "c": 4.977, "beta": 107.98}, "sites": [["Au", "2a", 0, 0, 0], ["Zn", "2a", 0.3749, 0, 0.1652], ["Zn", "2a", 0.5392, 0, 0.7468], ["Sn", "2a", 0.7851, 0, 0.423]], "relaxed_in": "r²SCAN", "starting_structure": "a calculated one from the Alexandria database"}, "ground_state": {"method": "r²SCAN", "program": "dft", "energy_above_hull_meV_per_atom": 138, "magnetic_order": "none"}, "notes_on_the_results": {"notes": ["The free electrons' plasma energy is 7.22 eV (7.6 at 40° from a, 7.4 along b and 6.6 at 22° from c). The plasmon is given for light polarised in the direction in which the crystal conducts best. With the transitions between bands, the lowest plasmon lies at 11.83 eV, where that polarisation's ε₁ rises through zero and ε₂, with the free electrons' part, is 0.97.", "Up to 8 eV, the mean ε₂ of the transitions between bands has a local peak of 66 at 0.7 eV. For light polarised in the direction in which the crystal conducts best, the ε₂ of the transitions between bands is already over 1 at 0.3 eV, the lowest energy that is looked at, so no onset is given. A clear window, in which it stays under 1 just above the plasmon, is looked for only where the plasmon lies under 5 eV.", "At 633 nm, depending on the polarisation, the reflectance runs from 72 to 77%, a contrast of 5 points.", "The absorption of a small sphere of it in water has no strong, clear peak between 0.5 and 5 eV, but rises to 153 μm² per μm³ by 5 eV. The sphere's plasmon needs ε₁ near −3.5 and a small ε₂."]}, "run_times": {"this_property": ["r²SCAN single point with independent-particle optics (4 atoms, 756 k-points, 54 bands, k·p interpolation between the k-points): 50 s on 4 vCPUs (AMD EPYC)."]}}